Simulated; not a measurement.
{"formula": "BaW2O6", "space_group": "C2/m", "property": "surface energy and band edges", "of": {"face": "(1 1 -1)", "termination": "2 O, with W at 0.54 Å beneath it as cut"}, "method": {"name": "r²SCAN+U (U = 3 eV on W) on a slab, with HSE06 for the band edges that are marked so", "program": "dft", "known_error": "Magnets with a gap are untested, and on ten faces of other crystals ionisation energies were on average 0.8 eV too low in r²SCAN and 0.4 eV off in HSE06, and up to 1.7 and 1.1 too low. No slab in those tests had a U."}, "notes": ["Those differ slightly, which adds to the error of any difference between the runs, and can by itself fail a check.", "The slab was started in the crystal's magnetic order, and no other was tried at the face.", "The band edges are the crystal's own, and leave out the face's states in the gap.", "The moments are sizes, for each element's outermost atoms, however deep those lie. Each is within a sphere whose radius is about 0.4 of its atom's shortest bond, so a change in that bond at the face changes the value by that alone.", "The cut breaks 5.1 Ba–O (2.72 Å) and 5.1 W–O (2.10 Å) bonds per nm², for the two new faces together.", "In the slab's middle, the orbitals that have a U started from the crystal's own filling. Near its faces they went on from a thinner slab's, which had started from that too. The free atoms were slightly shaken. The outer ions' other fillings weren't searched, and one may lie lower.", "The slab is bare and stoichiometric. A learned potential (PET-OMat) chose its cut and starting positions, from which r²SCAN+U relaxed it, with its middle held. A reconstruction may have been missed.", "The values leave out spin–orbit coupling.", "The remaining notes are on the crystal's structure and ground state.", "The gap in r²SCAN+U may be too narrow, but a U on Mo or W can also open a gap in a crystal that is really a metal.", "The magnetic orders were compared without spin–orbit coupling, which is strong on W, and can change which is lowest.", "r²SCAN+U can choose the wrong magnetic order, or give one to a crystal that really has none.", "A U can give moments to a compound with one d electron that really has none, as it does the metal SrVO₃, and VO₂, whose ions really pair."], "caution": "Some of these results are doubtful; see the notes after them.", "structure": {"cell": {"a": 5.131, "b": 9.695, "c": 5.674, "beta": 92.83}, "sites": [["Ba", "2a", 0, 0, 0], ["W", "4h", 0, 0.3424, 0.5], ["O", "4i", 0.3948, 0, 0.697], ["O", "8j", 0.1922, 0.1902, 0.3121]], "relaxed_in": "r²SCAN+U (U = 3 eV on W)", "starting_structure": "a calculated one from the Alexandria database", "slab": {"atoms": 45, "thickness_A": 18.1, "surface_cell": {"a": 5.48, "b": 7.46, "gamma": 107.7}}}, "values": {"surface_energy_J_per_m2": 0.53, "ionisation_energy_eV": 5.25, "electron_affinity_eV": 3.4, "ionisation_energy_hse06_eV": 5.02, "electron_affinity_hse06_eV": 3.22, "gap_at_face_eV": 1.58, "filled_surface_states_above_valence_top_eV": 0.27, "tensile_surface_stress_averaged_over_directions_N_per_m": 1.0, "outer_atoms_move_out_from_slab_middle_A": {"O": {"least": -0.15, "greatest": 0.17}}, "moment_within_spheres_of_topmost_atoms_μB": {"W": 0.35}, "their_moment_within_spheres_in_the_crystal_μB": {"W": 0.45}}, "ground_state": {"method": "r²SCAN+U", "program": "dft", "energy_above_hull_meV_per_atom": 68, "magnetic_order": "ferromagnetic", "kind_of_order_is_decided_in_this_method": false}, "notes_on_the_results": {"notes": ["In HSE06 the crystal and the slab may have their open shells in different states, so its band edges are less sure.", "The remaining notes are on the crystal's structure and ground state.", "The magnetic order is undecided, since the lowest states are too close to rank with confidence.", "The gap depends on the order: in r²SCAN+U and on the same k-points, another state, with opposed spins and no net moment, has a gap that is 0.10 eV wider.", "A U works against bonds between atoms of Mo or W, and favours moments in their place. In this crystal, atoms of Mo or W have moments, and their polyhedra share edges or faces. Not all such neighbours really bond. But if these do, their moments, their couplings and the gap may be false, and a form with shorter bonds may be more stable. An oxide may also seem much more stable than it is: of 36 with such moments, the U lowered the energy above the hull in 28, and by over 100 meV per atom in 11."]}, "run_times": {"this_property": ["The learned potential PET-OMat, first guess at the structure, which DFT may not use (9 atoms): 7 s on 4 vCPUs (Intel Xeon).", "The learned potential PET-OMat, screening and relaxations of candidate slabs, 4 runs (at most 96 atoms): from 41 s (1 face) to 7.0 min (13 faces) on 16 vCPUs, summing to 11 min.", "r²SCAN+U relaxation in a fixed cell, 9 runs (spin-polarised): from 14 s (9 atoms, 84 k-points, 7 steps) to 2.2 min (45 atoms, 12 k-points, cell with vacuum, 8 steps) on 16 vCPUs (AMD EPYC), summing to 9.6 min.", "r²SCAN+U single point, 2 runs (9 atoms, 84 k-points, spin-polarised): 14 to 15 s each on 4 vCPUs (AMD EPYC).", "r²SCAN+U single point, 10 runs (spin-polarised): from 11 s (18 atoms, 60 k-points) to 70 s (54 atoms, 12 k-points, cell with vacuum) on 16 vCPUs (AMD EPYC), summing to 5.1 min.", "r²SCAN+U single point with band energies, 3 runs (12 k-points, spin-polarised, cell with vacuum): from 1.8 min (45 atoms, bands at 29 k-points) to 2.7 min (54 atoms, bands at 22 k-points) on 16 vCPUs (AMD EPYC), summing to 6.3 min.", "r²SCAN+U single point with band energies (9 atoms, 4×4×4 k-mesh, bands at 1 k-point, spin-polarised): 11 s on 4 vCPUs (AMD EPYC).", "HSE06 single point with band energies (9 atoms, 4×4×4 k-mesh, bands at 7 k-points, spin-polarised): 21 s on 16 vCPUs (AMD EPYC).", "PBEsol+U single point, 2 runs (9 atoms, 3×3×3 k-mesh, spin-polarised): 5 to 7 s each on 4 vCPUs.", "PBEsol+U search for the lowest filling of the orbitals (9 atoms, 3×3×3 k-mesh, spin-polarised, light settings): 59 s on 4 vCPUs (AMD EPYC 7R43).", "HSE06 single point with band energies (9 atoms, 4×4×4 k-mesh, bands at 7 k-points, spin-polarised): 95 s on 16 vCPUs (Intel Xeon).", "HSE06 single point, 3 runs (6 k-points, spin-polarised, cell with vacuum): from 9.3 min (27 atoms) to 39 min (36 atoms) on 16 vCPUs (AMD EPYC), summing to 62 min.", "Together these used 26 vCPU-hours.", "These runs were for 3 cuts of its faces together."]}}